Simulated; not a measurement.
{"formula": "WAl12", "space_group": "Im-3", "property": "orbital make-up of the electronic states", "method": {"name": "r²SCAN, with Löwdin's projections of the states", "program": "our DFT code", "known_error": "In our tests on 61 crystals, our DFT code and VASP agreed within 0.05 eV on a centre and 1 point on a share nine times in ten, but another choice of orbitals often changes a share by 10 to 60% of itself, and typically moves a centre by 0.1 eV, or by 0.3 for an early metal's d and 0.7 for a metal's p."}, "notes": ["Our DFT code projects the states on free atoms' orbitals, made orthogonal by Löwdin's method, and our own script averages over energy, so counts and shares are approximate.", "A shell's centre is the mean energy of the middle 80% of its filled states, over all its element's atoms, and its marks are the means around their 10% and 90% points. Its count includes its share of the bonds, so a formally empty shell has one too.", "Energies are from the Fermi level, and states are counted down to −17 eV. A shell may have gaps between its marks, so its centre is a mean and needn't be a level. Weight in a distant band can pull a mark far out, and the centre too.", "Densities of states are of both spins, and are converged to about 5%, except beside narrow peaks and in dips. Those at the Fermi level are averaged over about 0.1 eV, so beside a steep edge they take in its tail.", "The rest of the states lies in shells that aren't named, such as most elements' outer s, or in no orbital, as between the atoms. Most metals' empty p shells aren't projected on, so their neighbours' counts and shares take in part of that weight.", "These states are calculated without spin–orbit coupling, which would split W 5d."], "values": {"filled_shells": {"W 5d": {"electrons_per_atom": 5.6, "centre_eV": -2.3, "lower_mark_eV": -5.2, "upper_mark_eV": -0.5}, "Al 3p": {"electrons_per_atom": 2.1, "centre_eV": -3.9, "lower_mark_eV": -8.3, "upper_mark_eV": -0.7}}, "states_at_the_fermi_level_per_eV_per_atom": 0.27, "mean_states_per_eV_per_atom_in_ranges_from_the_fermi_level": {"−1.5 to 0 eV": 0.49, "−0.3 to 0 eV": 0.36, "0 to 0.3 eV": 0.25, "0 to 1.5 eV": 0.26}, "shares_at_the_fermi_level_percent": {"Al 3p": 63, "W 5d": 14, "the rest": 23}, "states_at_the_fermi_level_per_eV_per_atom_of_its_element": {"W 5d": 0.48, "Al 3p": 0.18}}, "structure": {"cell": {"a": 7.539}, "sites": [["W", "2a", 0, 0, 0], ["Al", "24g", 0, 0.1869, 0.3075]], "relaxed_in": "r²SCAN", "starting_structure": "a calculated one from the Materials Project"}, "ground_state": {"method": "r²SCAN", "program": "our DFT code", "energy_above_hull_meV_per_atom": 17, "magnetic_order": "none"}, "notes_on_the_results": {"notes": ["Within 1.5 eV of the Fermi level the density of states, per eV and atom and averaged over about 0.1 eV, is highest (0.63) at −0.40 eV. Within 1.5 eV of the Fermi level it is lowest (0.15) at +0.45 eV."]}, "run_times": {"this_property": ["Our DFT code, r²SCAN single point with density of states (13 atoms, 7×7×7 k-mesh, 13×13×13 k-mesh for the density of states): 7 s on 16 vCPUs (AMD EPYC)."]}}